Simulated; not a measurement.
{"formula": "Ta2NbCo9", "space_group": "R-3m", "property": "plasma frequency and Fermi velocity", "method": {"name": "r²SCAN", "program": "The DFT code and BoltzTraP2 26.3.1", "known_error": "In our tests on 28 metals, its plasma frequencies missed the measured ones by 13% in the median and were mostly too high, most of all in the magnets Fe and FeSn, at 1.7 and 2.6 times the measured."}, "notes": ["BoltzTraP2 interpolated the bands from 512 irreducible k-points. The sums over the Fermi surface are at 300 K, without spin–orbit coupling. The plasma frequency is Drude's, unscreened. All electrons are taken to have one mean free path λ, which isn't calculated. Correlations that make electrons heavier are left out.", "These are the figures of the magnetic order that is given, and can change much with that order.", "The remaining notes are on the crystal's structure and ground state.", "r²SCAN puts the magnetic metals Cr, Fe and Co too low in energy beside many of their compounds, so one that has been made can seem unstable, most of all where that element is among its competing phases.", "r²SCAN can give a metal moments that are too large, or that the real one lacks, and can choose the wrong order."], "structure": {"cell": {"a": 5.131, "c": 18.716}, "sites": [["Ta", "6c", 0, 0, 0.218], ["Nb", "3a", 0, 0, 0], ["Co", "9e", 0.5, 0, 0], ["Co", "18h", 0.1579, 0.8421, 0.5565]], "relaxed_in": "r²SCAN", "starting_structure": "a calculated one from the Open Quantum Materials Database"}, "values": {"plasma_frequency_eV": 2.8, "rms_fermi_velocity_1e5_m_per_s": 2.2, "resistivity_times_mean_free_path_1e-16_ohm_m2": 18.0, "lowest_plasma_frequency_eV": 2.58, "highest_plasma_frequency_eV": 2.91, "resistivity_times_mean_free_path_along_best_axis_1e-16_ohm_m2": 17.0, "resistivity_times_mean_free_path_along_worst_axis_1e-16_ohm_m2": 20.5, "spin_polarisation_of_current_percent": -11}, "ground_state": {"method": "r²SCAN", "program": "dft", "energy_above_hull_meV_per_atom": 28, "magnetic_order": "ferromagnetic"}, "notes_on_the_results": {"notes": ["The plasma frequency is 2.91 eV in the ab plane and 2.58 along c, with a root mean square of 2.80.", "The resistivity times λ is 17.0 × 10⁻¹⁶ Ω m² in the ab plane and 20.5 along c, with a harmonic mean of 18.0.", "The mean plasma frequency is 1.86 eV for the majority spin and 2.09 eV for the minority spin, which add in squares. In these sums the two spins have 0.04 and 0.70 states per eV and atom, with root-mean-square velocities of 6.69 and 1.68 × 10⁵ m/s. With one relaxation time, the current's spin polarisation is 11%, in favour of the minority spin."]}, "run_times": {"this_property": ["r²SCAN single point with band energies, 6 runs (12 atoms, 784 k-points, spin-polarised): from 22 s (bands at 72 k-points) to 44 s (bands at 320 k-points) on 16 vCPUs (AMD EPYC), summing to 3.3 min.", "BoltzTraP2, band interpolation and Boltzmann transport, 3 runs (12 atoms, 22 bands): from 6 s (72 irreducible k-points) to 12 s (512 irreducible k-points) on 4 vCPUs (AMD EPYC), summing to 28 s.", "Together these used 55 vCPU-minutes."]}}